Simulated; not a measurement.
{"formula": "Ba2SiSe4", "space_group": "P2_1/m", "property": "doping limits", "method": {"name": "r²SCAN+rVV10 supercells of the charged native defects, at one k-point, corrected for their size, and set against HSE06's band edges", "program": "VASP 6.6.1, with our DFT code for the band edges and the permittivity, and pydefect 0.10.1 for the correction", "known_error": "Where two crystals' limits differed by 0.75 eV or more, the one with the lower value had reached the higher measured carrier density in 26 of 26 p-type pairs, mostly against three oxides, and 36 of 47 n-type ones, and in wide gaps the limits can be too hopeful by 0.7 eV or more."}, "notes": ["A limit is the Fermi level at which the first of these native defects costs nothing, and says nothing of whether a dopant dissolves or is shallow.", "The remaining notes are on the crystal's structure and ground state.", "The gap in r²SCAN+rVV10 is typically 20 to 30% too narrow, by our tests."], "caution": "Some of these results are doubtful; see the notes after them.", "structure": {"cell": {"a": 6.878, "b": 7.03, "c": 9.194, "beta": 109.24}, "sites": [["Ba", "2e", 0.2088, 0.25, 0.0415], ["Ba", "2e", 0.2956, 0.25, 0.5813], ["Si", "2e", 0.8007, 0.25, 0.2148], ["Se", "2e", 0.589, 0.25, 0.3595], ["Se", "2e", 0.6444, 0.25, 0.9534], ["Se", "4f", 0.0112, 0.5052, 0.277]], "relaxed_in": "r²SCAN+rVV10", "starting_structure": "a calculated one from the Materials Project"}, "values": {"host_band_gap_eV": 3.25, "p_type_limit_above_valence_band_eV": null, "n_type_limit_below_conduction_band_eV": 0.88, "growth_for_these_limits": "the best for each doping"}, "ground_state": {"method": "r²SCAN+rVV10", "program": "our DFT code", "energy_above_hull_meV_per_atom": 0, "magnetic_order": "none"}, "notes_on_the_results": {"notes": ["The limits are from vacancies of Ba, Si and Se; the vacancy of a whole SiSe₄ ion; interstitial Ba, Si and Se; the antisites Se on Ba, Se on Si, Ba on Se and Si on Se. Net charges are in brackets, with any spin. With its electrons paired, each is taken at its usual charges, or, if it has none, at growing charges of both signs, up to one that is too great for it, and beyond 4 only as far as its ions' full charges lead. Unpaired electrons are tried where one of those states has a level for them. A listed state needn't be the defect's stable one anywhere in the gap, and at a high charge may include carriers that the host traps beside it. No molecular ion was calculated as an interstitial. The supercell has 56 atoms, and its images lie 11.8 Å apart. There, at one mean-value k-point, away from Γ, VASP relaxed 77 defect structures with PBEsol, and then, with r²SCAN+rVV10, each defect's best at each charge that it held. A relaxation stops, often at its first step in the second functional, once it is predicted to gain under 4 meV more in the first or 8 meV in the second, and that gain is counted. One that runs out of steps may have up to 50 meV left. The size correction (after Kumagai and Oba) uses a static permittivity of 10.3 to 18.2 by axis.", "Aligned by the mean electrostatic potential, HSE06's valence-band top lies 0.31 eV below r²SCAN+rVV10's, and its conduction-band bottom 0.18 eV above r²SCAN+rVV10's, whose gap is 2.76 eV with the supercell's settings. The chemical potentials are bounded by the crystal's competing phases, calculated in our DFT code with r²SCAN+rVV10 at 0 K. Any lower form of its own formula is ignored.", "p-type limit: not settled, since the whole cell rearranged around Se on Ba (2+), which might pin first. The structures that did settle put it at −0.31 eV or more, counted from the valence-band top into the gap. Only with the Fermi level at that value would the Se vacancy (2+) cost nothing. This is with chemical potentials, counted from the elements at 0 K, of −5.26 eV for Ba, −1.51 eV for Si and 0.00 eV for Se, in equilibrium with elemental Se and solid SiSe₂ (structure by analogy).", "In that growth, with the Fermi level at the valence-band top, the formation energies, in the order in which the donors would pin it, are 0.63 eV for the Se vacancy (2+), 1.47 eV for interstitial Si (4+), 2.02 eV for interstitial Si (3+, spin 1/2), 2.79 eV for Ba on Se (4+), 1.42 eV for Se on Si (2+), 3.42 eV for the SiSe₄ vacancy (4+), 3.03 eV for Ba on Se (3+, spin 1/2), 2.03 eV for interstitial Ba (2+), 1.30 eV for Se on Si (+, spin 1/2), 4.63 eV for the SiSe₄ vacancy (3+, spin 1/2), 3.45 eV for Ba on Se (2+), 1.86 eV for the Se vacancy (+, spin 1/2), 4.69 eV for interstitial Ba (+, spin 1/2) and 5.84 eV for Ba on Se (+, spin 1/2). Where a defect costs more at a greater charge, by these energies it never takes that charge with the Fermi level in the gap. Around the Se vacancy (2+), its nearest Si (at first 2.26 Å away) moves about 0.5 Å outwards.", "n-type limit: 0.88 eV, counted from the conduction-band bottom into the gap. With the Fermi level there, the Ba vacancy (2−) costs nothing. This is in the growth that favours n-type doping most, with chemical potentials, counted from the elements at 0 K, of −3.57 eV for Ba, 0.00 eV for Si and −1.22 eV for Se, in equilibrium with elemental Si and solid BaSe from the Materials Project.", "In that growth, with the Fermi level at the conduction-band bottom, the formation energies, in the order in which the acceptors would pin it, are −1.76 eV for the Ba vacancy (2−), −2.02 eV for the Si vacancy (4−), −0.91 eV for the Si vacancy (3−, spin 1/2), −0.79 eV for Se on Ba (4−), −0.25 eV for Se on Ba (3−, spin 1/2), 0.52 eV for interstitial Se (2−), 0.67 eV for Se on Ba (2−), 0.78 eV for Si on Se (2−), 1.91 eV for the Se vacancy (2−), 1.51 eV for Si on Se (−, spin 1/2), 1.55 eV for interstitial Se (−, spin 1/2), 1.64 eV for the Se vacancy (−, spin 1/2) and 2.18 eV for Se on Ba (−, spin 1/2). Where a defect costs more at a greater charge, by these energies it never takes that charge with the Fermi level in the gap. For Ba on Se (2−) and Ba on Se (4−) there is only a rough estimate from PBEsol, by which each would pin the Fermi level later. Around the Ba vacancy (2−), its 8 nearest Se (at first 3.31 to 3.61 Å away) move by up to 0.2 Å outwards, and its nearest Si (at first 3.92 Å away) moves about 0.05 Å inwards.", "HSE06 often falls short in a gap this wide. DD-RSH-CAM, a hybrid whose exact exchange follows the crystal's screening in r²SCAN, puts the band edges 3.8 eV apart, by our DFT code and without spin–orbit coupling. With its edges in place of HSE06's, the same defects would give an n-type limit of 1.16 eV. In our tests on four oxides and nitrides, published n-type limits lay within about 0.2 eV of DD-RSH-CAM's, and three p-type ones between the two hybrids'.", "Se on Ba (4+), Se on Ba (3+) and the Ba vacancy (−) are left out, since each doesn't hold that charge here, and takes electrons from the valence band or from distant atoms. Whether a defect holds a charge was tested only in PBEsol or r²SCAN, so a state that is left out might be held with the Fermi level between r²SCAN's band edge and HSE06's. A hole or an electron in a wide orbital that is made of a band's own states is taken to move with that band's edge from r²SCAN to HSE06. The formation energies above include that change, which is 0.18 eV for interstitial Ba (+, spin 1/2), 0.36 eV for the Se vacancy (2−) and 0.18 eV for the Se vacancy (−, spin 1/2).", "The remaining notes are on the crystal's structure and ground state.", "Learned potentials relaxed some other structures of this formula and put them higher, and DFT didn't calculate them, so one may still be lower."]}, "run_times": {"this_property": ["Our DFT code, r²SCAN single point, 2 runs (14 atoms): 5 s (24 k-points) and 21 s (96 k-points) on 4 vCPUs.", "Our DFT code, r²SCAN single point with band energies, 4 runs (14 atoms): from 14 s (24 k-points, bands at 11 k-points) to 31 s (24 k-points, bands at 75 k-points) on 4 vCPUs, summing to 90 s.", "Our DFT code, HSE06 single point with band energies (14 atoms, 24 k-points, bands at 1 k-point): 2.8 min on 16 vCPUs (AMD EPYC).", "Our DFT code, r²SCAN DFPT Γ-point phonons, permittivity and Born charges with their ground state (14 atoms, 36 k-points, 96-point k-mesh for the density and further k-points of its own for the field's response): 2.9 min on 16 vCPUs (AMD EPYC).", "pydefect, finite-size charge corrections, 104 runs: 2 to 3 s each on 4 vCPUs, summing to 3.8 min.", "Our DFT code, r²SCAN DFPT permittivity and Born charges with their ground state (14 atoms, 36 k-points, 96-point k-mesh for the density and further k-points of its own for the field's response): 99 s on 16 vCPUs (AMD EPYC).", "Our DFT code, RPA@r²SCAN dielectric matrix at one q-point with its ground state (14 atoms, 2 k-points, 1,751 empty bands, 150 eV screening cutoff): 60 s on 16 vCPUs (AMD EPYC).", "Our DFT code, DD-RSH-CAM single point (14 atoms, 24 k-points): 2.3 min on 16 vCPUs (AMD EPYC).", "Our DFT code, DD-RSH-CAM's screened stand-in single point with band energies (14 atoms, 24 k-points, bands at 1 k-point): 2.9 min on 16 vCPUs (AMD EPYC).", "Its runs, timed or not, include those on the perfect crystal, and any on an element, but not those behind its hull of competing phases."]}}